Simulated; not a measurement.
{"formula": "Ba3CaP2N6", "space_group": "P-3m1", "property": "orbital make-up of the electronic states", "method": {"name": "r²SCAN, with Löwdin's projections of the states", "program": "our DFT code", "known_error": "In our tests on 61 crystals, our DFT code and VASP agreed within 0.05 eV on a centre and 1 point on a share nine times in ten, but another choice of orbitals often changes a share by 10 to 60% of itself, and typically moves a centre by 0.1 eV, or by 0.3 for an early metal's d and 0.7 for a metal's p."}, "notes": ["Our DFT code projects the states on free atoms' orbitals, made orthogonal by Löwdin's method, and our own script averages over energy, so counts and shares are approximate.", "A shell's centre is the mean energy of the middle 80% of its filled states, over all its element's atoms, and its marks are the means around their 10% and 90% points. Its count includes its share of the bonds, so a formally empty shell has one too.", "What a shell has below the lowest energy that is counted, as in the 2s bands of N, O and F, is left out, so its count can be short.", "Energies are from the valence-band top, and states are counted down to −12 eV, or −17 for Ba 5p. A shell may have gaps between its marks, so its centre is a mean and needn't be a level. Weight in a distant band can pull a mark far out, and the centre too.", "The shares of the highest filled and the lowest empty state are means over any states that are degenerate with them. Those within 0.3 eV can differ, since a flatter band nearby can outweigh that state.", "The empty d shells of Ba and Ca are projected on for the shares, and not for the counts.", "The d shells of Ba and Ca are wide enough to take in part of the neighbours' states, so their weight in the filled states can be too high.", "These states are calculated without spin–orbit coupling, which would split Ba 5p."], "caution": "Some of these results are doubtful; see the notes after them.", "values": {"filled_shells": {"Ba 5p": {"electrons_per_atom": 5.9, "centre_eV": -12.67, "lower_mark_eV": -13.4, "upper_mark_eV": -11.6}, "P 3p": {"electrons_per_atom": 1.6, "centre_eV": -4.75, "lower_mark_eV": -5.1, "upper_mark_eV": -4.0}, "N 2p": {"electrons_per_atom": 4.5, "centre_eV": -2.65, "lower_mark_eV": -5.3, "upper_mark_eV": -0.9}}, "shares_within_0.3_eV_of_the_valence_band_top_percent": {"N 2p": 94, "Ba 5d": 3, "the rest": 3}, "shares_within_0.3_eV_of_the_conduction_band_bottom_percent": {"Ba 5d": 33, "N 2p": 8, "Ca 3d": 2, "P 3p": 1, "the rest": 56}, "shares_of_the_highest_filled_state_percent": {"N 2p": 98, "the rest": 2}, "shares_of_the_lowest_empty_state_percent": {"Ba 5d": 32, "N 2p": 6, "Ca 3d": 2, "P 3p": 1, "the rest": 59}}, "structure": {"cell": {"a": 6.016, "c": 7.091}, "sites": [["Ba", "1a", 0, 0, 0], ["Ba", "2d", "1/3", "2/3", 0.2985], ["Ca", "1b", 0, 0, 0.5], ["P", "2d", "1/3", "2/3", 0.7315], ["N", "6i", 0.182, 0.818, 0.7205]], "relaxed_in": "r²SCAN", "starting_structure": "a calculated one from the Alexandria database"}, "ground_state": {"method": "r²SCAN", "program": "our DFT code", "energy_above_hull_meV_per_atom": 61, "magnetic_order": "none"}, "notes_on_the_results": {"notes": ["The highest energy at which Ba 5p holds most of the states is −11.91 eV, and the next band begins 4.65 eV above that.", "The rest of the states lies in shells that aren't named, such as most elements' outer s, or in no orbital, as between the atoms. At the conduction-band bottom it is so large that the named shells are a poor description. Most metals' empty p shells aren't projected on, so their neighbours' counts and shares take in part of that weight.", "The remaining notes are on the crystal's structure and ground state.", "At its size, the gap in r²SCAN is typically 20 to 40% too narrow, by our tests, and can be under half the real one."]}, "run_times": {"this_property": ["Our DFT code, r²SCAN single point with density of states, 2 runs (12 atoms, 144 k-points, 968-point k-mesh for the density of states): 11 to 14 s each on 16 vCPUs (AMD EPYC).", "Of these, the runs added for the analysis of the shells (methods run: r²SCAN) used 3.7 vCPU-minutes.", "Of these, the runs added for the analysis of the band edges (methods run: r²SCAN) used 2.9 vCPU-minutes.", "A calculation may also rest on runs that weren't added for it."]}}